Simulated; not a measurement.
{"step": "CH3CH2C(O)CCHCHCH* → CH3CH2C(O)CCHCHC* + H*", "face": "Co(0001)", "about": "Part of a network of reactions for the thermal atomic layer deposition of Co on itself. The slab was cut from the crystal at rev-vdW-DF2's lattice (a = 2.478, c = 4.003 Å), and is 6.0 Å thick, with its lowest 50% of atoms held. It's a magnet in rev-vdW-DF2, with up to 1.7 μB on an atom, and the learned potentials that proposed its structures take no spin. In rev-vdW-DF2's tests of this slab with Cl, CO and an adatom, a finer k-mesh than the energies' moved an energy of adsorption by up to 0.02 eV (1.2%), a wider cell (where the site was the same) by 0.01 eV (0.7%), and more held layers by 0.02 eV (0.9%), where the percentages are of those energies' mean size. r²SCAN+rVV10 makes the clean slab a stronger magnet than rev-vdW-DF2 does (1.80 μB an atom against 1.67), and can stand apart on it: counted from CH₄ and H₂, it puts a C atom 0.67 eV higher, against at most 0.13 on the pure metals without spin.", "method": "Plane-wave PAW DFT in our DFT code. rev-vdW-DF2 made the structures and vibrations, from starts that learned potentials proposed, and r²SCAN+rVV10, optB88-vdW and RPBE are single points on those structures. optB88-vdW is close kin to rev-vdW-DF2, so their agreement shows little, and RPBE has no dispersion, so it binds large fragments too weakly. A star marks what is adsorbed. Each fragment is alone in its cell on a clean face, where a film that grows is crowded and rough. Energies are electronic, with no zero-point energy unless they say so. The slab is Co64, with its lowest 32 atoms held, in a cell of 0.85 nm² by 25 Å, with a dipole correction. Its k-mesh is 2×2 shifted for structures and 3×3 shifted for energies, which are extrapolated from a Gaussian smearing of 0.2 eV. Each energy had a search for lower electronic states. rev-vdW-DF2's also tested for a magnet, and the other methods have spin only where it found one. Wavenumbers are with the slab held still, so by the reduced mass the stretch of a bond to one of its atoms is too low, by up to about half where that atom is much the lighter. Reactants and products are each at their lowest found, and apart, from runs that aren't among those timed here. Atoms count as bonded within 1.22 times the sum of their covalent radii plus 0.1 Å, and hollows of different stacking aren't told apart.", "search": "The learned potential PET-MAD began 18 scans and 40 guesses with the bonds half made, and refined the lowest, which it also tried at 24 other places. Another learned potential climbed from 32 copies of the lowest tops. DFT tried 4 of the lowest paths, and a lower one may exist. Moves between sites and conformers are taken to be faster than the step. One calculator jumped between all these structures, which is the likely cause of any warning on its trajectory's energy.", "known_errors": ["Against 15 barriers of small molecules on Ru, Rh, Ir and NiAl, derived from measurements (three are those of functionals that match molecular beams, one of them RPBE), the mean absolute error was 0.41 eV (46% of the mean size) in rev-vdW-DF2, 0.50 (55%) in r²SCAN+rVV10, 0.35 (39%) in optB88-vdW and 0.16 (18%) in RPBE. On average rev-vdW-DF2 put the 7 from the gas 0.56 eV (77%) too low, the 5 splittings on the surface 0.29 eV (31%) too low and the 3 recombinations 0.28 eV (22%) too high. In rev-vdW-DF2, 29 differences between them of over 0.2 eV (0.87 on average) were 58% off, and 86% had the right sign. So rev-vdW-DF2 missed our pass mark (0.2 eV and 25%, with differences under 50% off and 85% right in sign). RPBE met it. Trends between faces are barely tested. No measured case had a halogen, a precursor or a large ligand, or was on Mo or a silicide.", "A random 162 steps were searched again on PET-MAD alone, about three times as hard and from another seed. In rev-vdW-DF2 its top was over 0.1 eV lower (about 14% of a typical barrier) in 24, and that much higher in 11. Only 10 of the lower ones were converged saddles that lead to the products, and those were at most 0.5 eV lower.", "As a test of the program alone, VASP made r²SCAN+rVV10 single points on the same structures for 1099 steps of smaller fragments without spin. Its barriers differed from our DFT code's by a mean 0.004 eV (0.6% of their mean size), and by at most 0.03."], "outcome": "The top is a saddle that was converged on DFT's forces, with a negative curvature along its mode. DFT relaxations from its two sides gave the structures before and after it. Those could stop at 0.05 eV/Å, so either may be a shelf and no true minimum.", "top_above_the_reactants_eV": {"rev-vdW-DF2": 0.46, "r²SCAN+rVV10": 0.59, "optB88-vdW": 0.49, "RPBE": 0.51, "range": "0.13 eV, 25% of their mean size (0.13 eV without RPBE)"}, "reaction_energy_eV": {"rev-vdW-DF2": -0.1, "r²SCAN+rVV10": -0.05, "optB88-vdW": -0.08, "RPBE": -0.06, "range": "0.05 eV, of values near zero (0.05 eV without RPBE)", "signs": "agree"}, "rates": {"about": "By transition-state theory, at kT/h over the highest in free energy of the top and the two sides, with no tunnelling, diffusion or count of equivalent paths. Where two fragments meet, a constant is per site, and is to be multiplied by both coverages. The adsorbate's atoms vibrate harmonically on a rigid slab, with imaginary modes and those under 50 cm⁻¹ raised to that, which understates the entropy of what is loosely bound.", "°C": [200, 300, 400], "forward": {"rev-vdW-DF2_zero_point_change_to_the_top_eV": -0.12, "rev-vdW-DF2_prefactor_over_the_top_at_300_°C_per_s": "1.5e+13", "log10_rate_constant_per_s": {"rev-vdW-DF2": [9.4, 10.2, 10.7], "r²SCAN+rVV10": [8.0, 9.0, 9.7], "optB88-vdW": [9.1, 9.9, 10.4], "RPBE": [8.9, 9.7, 10.3], "range": [1.4, 1.2, 1.0], "range_without_RPBE": [1.4, 1.2, 1.0]}}, "backward": {"rev-vdW-DF2_zero_point_change_to_the_top_eV": -0.04, "rev-vdW-DF2_prefactor_over_the_top_at_300_°C_per_s": "2.0e+13", "log10_rate_constant_per_s": {"rev-vdW-DF2": [7.7, 8.7, 9.5], "r²SCAN+rVV10": [6.8, 8.0, 8.9], "optB88-vdW": [7.5, 8.6, 9.3], "RPBE": [7.5, 8.6, 9.4], "range": [0.9, 0.7, 0.6], "range_without_RPBE": [0.9, 0.7, 0.6]}}}, "in_rev-vdW-DF2": {"apart": {"CH3CH2C(O)CCHCHCH*": "C to 3 Co (×2); C to 1 Co (×3); O to 2 Co", "CH3CH2C(O)CCHCHC*": "C to 3 Co (×2); C to 1 Co (×3); O to 2 Co", "H*": "H to 3 Co"}, "along_the_path": {"before": {"eV_against_the_top_on_the_structures_mesh": -0.44, "parting_C1–H2_Å": 1.13, "bonded": "C to 3 Co (×2); C to 1 Co (×3); O to 2 Co"}, "top": {"eV_against_the_top_on_the_structures_mesh": 0.0, "parting_C1–H2_Å": 1.66, "bonded": "C to 3 Co (×2); H to 1 Co; C to 1 Co (×3); O to 2 Co"}, "after": {"eV_against_the_top_on_the_structures_mesh": -0.45, "parting_C1–H2_Å": 2.52, "bonded": "C to 3 Co (×2); H to 3 Co; C to 1 Co (×3); O to 2 Co"}}, "at_the_top": {"bonds_to_the_slab_Å": {"C1–Co(s)": [1.81, 1.9, 1.92], "H2–Co(s)": [1.52], "C3–Co(s)": [2.17], "C5–Co(s)": [2.12], "C7–Co(s)": [1.92, 2.05, 2.23], "C8–Co(s)": [2.07], "O9–Co(s)": [2.0, 2.09]}, "own_bonds_Å": {"C1–C3": 1.42, "C3–C5": 1.45, "C5–C7": 1.46, "C7–C8": 1.44, "C8–O9": 1.36, "C8–C10": 1.51, "C10–C13": 1.52}, "bader_charge_e": -1.4, "bader_charges_e": {"C1": -0.46, "C3": -0.07, "C5": -0.11, "C7": -0.32, "C8": 0.48, "O9": -1.06, "C10": 0.06, "C13": 0.03}, "work_function_eV": {"clean": 5.21, "with_it": 4.19}, "d_band_centre_of_the_bonded_atoms_when_clean_eV": -1.39, "moment_of_the_cell_μB": {"clean": 106.89, "with_it": 103.21}, "largest_move_of_a_slab_atom_Å": 0.15, "wavenumbers_cm-1": "758i 79 96 113 159 187 212 226 239 271 296 328 342 412 428 505 533 544 606 689 734 764 788 841 967 998 1039 1045 1074 1157 1184 1216 1240 1295 1326 1348 1360 1407 1430 1440 1838 2892 2914 2964 2991 3025 3029 3053", "structure_Å": "C1 0.00 0.00 1.20; H2 -1.56 -0.42 1.54; C3 0.55 0.99 2.05; H4 -0.02 1.63 2.74; C5 2.00 0.91 2.12; H6 2.55 1.45 2.90; C7 2.49 -0.32 1.49; C8 3.59 -1.11 1.98; O9 3.65 -2.42 1.61; C10 4.40 -0.72 3.18; H11 3.75 -0.88 4.07; H12 4.60 0.37 3.13; C13 5.71 -1.49 3.37; H14 5.52 -2.57 3.45; H15 6.39 -1.33 2.51; H16 6.22 -1.15 4.28; Co(s) -1.23 -0.72 0.09; Co(s) 0.08 1.50 0.00; Co(s) 1.29 -0.81 0.07; Co(s) 2.53 1.46 0.15; Co(s) 3.84 -0.61 -0.02; Co(s) 2.50 -2.91 0.05; Co(s) 5.01 -2.86 0.09"}}, "doubts": ["Some of these results are doubtful; see the notes after them."], "notes_on_the_results": {"doubts": ["CH3CH2C(O)CCHCHC* changes the cell's moment by -3.5 μB in rev-vdW-DF2, but by -1.2 in r²SCAN+rVV10, so their magnetic states may differ.", "The top changes the cell's moment by -3.7 μB in rev-vdW-DF2, but by -1.5 in r²SCAN+rVV10, so their magnetic states may differ."]}, "run_times": ["a search for a fragment's poses with the learned potential PET-MAD (80 atoms): 941 s on 16 vCPUs (Intel Xeon).", "a search for a step's saddles with the learned potential PET-MAD (80 atoms): 1,137 s on 16 vCPUs (Intel Xeon).", "rev-vdW-DF2 search for a saddle and its ends in our DFT code, with the learned potential PET-MAD choosing the steps, 2 runs (80 atoms): 654 to 1,446 s each on 16 vCPUs (AMD EPYC).", "rev-vdW-DF2 relaxation of a slab in our DFT code (64 atoms): 82 s on 16 vCPUs (Intel Xeon).", "rev-vdW-DF2 single point on a slab in our DFT code, with a search for lower electronic states, 3 runs (64 to 80 atoms): 125 to 431 s each on 16 vCPUs (AMD EPYC, Intel Xeon).", "r²SCAN+rVV10 single point on a slab in our DFT code, with a search for lower electronic states, 2 runs (64 to 80 atoms): 301 to 1,031 s each on 16 vCPUs (AMD EPYC, Intel Xeon).", "optB88-vdW single point on a slab in our DFT code, with a search for lower electronic states, 2 runs (64 to 80 atoms): 136 to 230 s each on 16 vCPUs (AMD EPYC).", "RPBE single point on a slab in our DFT code, with a search for lower electronic states, 2 runs (64 to 80 atoms): 103 to 522 s each on 16 vCPUs (AMD EPYC, Intel Xeon).", "searches for saddles and their ends with a learned potential, and not DFT (80 atoms): 13 s on one shared H100.", "rev-vdW-DF2 force constants of an adsorbate by finite differences in our DFT code, 3 runs (80 atoms): 659 to 2,199 s each on 16 vCPUs (AMD EPYC, Intel Xeon)."]}